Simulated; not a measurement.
{"formula": "Fe2Co2Ni3", "space_group": "C2/m", "property": "orbital make-up of the electronic states", "method": {"name": "r²SCAN, with Löwdin's projections of the states", "program": "our DFT code", "known_error": "In our tests on 61 crystals, our DFT code and VASP agreed within 0.05 eV on a centre and 1 point on a share nine times in ten, but another choice of orbitals often changes a share by 10 to 60% of itself, and typically moves a centre by 0.1 eV, or by 0.3 for an early metal's d and 0.7 for a metal's p."}, "notes": ["Our DFT code projects the states on free atoms' orbitals, made orthogonal by Löwdin's method, and our own script averages over energy, so counts and shares are approximate.", "A shell's centre is the mean energy of the middle 80% of its filled states, over all its element's atoms, and its marks are the means around their 10% and 90% points. Its count includes its share of the bonds, so a formally empty shell has one too.", "Energies are from the Fermi level, and states are counted down to −12 eV. A shell may have gaps between its marks, so its centre is a mean and needn't be a level. Weight in a distant band can pull a mark far out, and the centre too.", "Densities of states are of both spins, and are converged to about 5%, except beside narrow peaks and in dips. Those at the Fermi level are averaged over about 0.1 eV, so beside a steep edge they take in its tail.", "The rest of the states lies in shells that aren't named, such as most elements' outer s, or in no orbital, as between the atoms. Most metals' empty p shells aren't projected on, so their neighbours' counts and shares take in part of that weight.", "The remaining notes are on the crystal's structure and ground state.", "r²SCAN puts the magnetic metals Cr, Fe and Co too low in energy beside many of their compounds, so one that has been made can seem unstable, most of all where that element is among its competing phases.", "r²SCAN can give a metal moments that are too large, or that the real one lacks, and can choose the wrong order."], "structure": {"cell": {"a": 8.5, "b": 3.115, "c": 5.924, "beta": 99.33}, "sites": [["Fe", "4i", 0.4302, 0, 0.2785], ["Co", "4i", 0.1436, 0, 0.4297], ["Ni", "2a", 0, 0, 0], ["Ni", "4i", 0.2843, 0, 0.8572]], "relaxed_in": "r²SCAN", "starting_structure": "a calculated one from the Alexandria database"}, "values": {"filled_shells": {"Fe 3d": {"electrons_per_atom": 6.6, "centre_eV": -3.32, "lower_mark_eV": -5.3, "upper_mark_eV": -1.3}, "Co 3d": {"electrons_per_atom": 7.7, "centre_eV": -2.88, "lower_mark_eV": -5.0, "upper_mark_eV": -1.1}, "Ni 3d": {"electrons_per_atom": 8.8, "centre_eV": -2.26, "lower_mark_eV": -4.2, "upper_mark_eV": -0.7}}, "states_at_the_fermi_level_per_eV_per_atom": 0.88, "mean_states_per_eV_per_atom_in_ranges_from_the_fermi_level": {"−1.5 to 0 eV": 1.22, "−0.3 to 0 eV": 0.86, "0 to 0.3 eV": 0.72, "0 to 1.5 eV": 0.88}, "shares_at_the_fermi_level_percent": {"Ni 3d": 49, "Co 3d": 21, "Fe 3d": 17, "the rest": 12}, "states_at_the_fermi_level_per_eV_per_atom_of_its_element": {"Fe 3d": 0.54, "Co 3d": 0.66, "Ni 3d": 1.0}}, "ground_state": {"method": "r²SCAN", "program": "our DFT code", "energy_above_hull_meV_per_atom": 87, "magnetic_order": "ferromagnetic"}, "notes_on_the_results": {"notes": ["Within 1.5 eV of the Fermi level the density of states, per eV and atom and averaged over about 0.1 eV, is highest (2.34) at −1.45 eV. Within 1.5 eV of the Fermi level it is lowest (0.50) at +0.45 eV."]}, "run_times": {"this_property": ["Our DFT code, r²SCAN single point with density of states (7 atoms, 864 k-points, 5,324-point k-mesh for the density of states, spin-polarised): 1.8 min on 16 vCPUs (AMD EPYC)."]}}